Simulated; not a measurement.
{"formula": "Cd3Zn2TeSe4", "space_group": "Imm2", "property": "Seebeck coefficient against doping and temperature", "of": {"carriers": "electrons"}, "method": {"name": "Boltzmann equation at a constant relaxation time, on HSE06's bands with spin–orbit coupling, as our own script fitted them to its levels and r²SCAN's", "program": "The DFT code and BoltzTraP2 26.3.1", "known_error": "In our tests on 16 doped crystals with gaps under 1 eV in r²SCAN, it missed 66 measured coefficients by 20 μV/K in the median, and nine in ten by under 70. Our checks add no k-points between the lines that a note describes, so a value can occasionally be off by several times what they show, above all where many bands cross near an edge, as in a supercell."}, "notes": ["Each mass is that of one parabolic band with as many electrons and the same conductivity or Seebeck coefficient.", "The values without an axis are for grains of all orientations side by side.", "While one sign of carrier conducts, the coefficient depends on how the relaxation time changes with energy, and not on its length. The second set of values has scattering in proportion to the density of states, which in doped crystals missed measurements by more, nearly always falling short, and sometimes had the wrong sign.", "The highest power factor is sought among the dopings of 10¹⁷ to 10²¹ per cm³ that give the coefficient the carriers' own sign, and leave the Fermi level within 0.5 eV of the gap.", "Doping only moves the Fermi level in the static crystal's bands, which is crude at 10²¹ per cm³. Phonon drag and polarons are left out, and whether the crystal can be so doped or so heated isn't calculated.", "The remaining notes are on the crystal's structure and ground state.", "Without spin–orbit coupling, a narrow gap in r²SCAN+rVV10 of a compound of Sb, Te, Hg or Tl can be too wide as well as too narrow."], "caution": "Some of these results are doubtful; see the notes after them.", "values": {"net_doping_per_cm3": [1e+18, 1e+19, 1e+20, 1e+21], "seebeck_coefficient_microvolt_per_K": {"300 K": [-222, -75, null, null], "600 K": [-311, -136, null, null], "900 K": [-367, -183, -62, null]}, "seebeck_coefficient_with_scattering_by_density_of_states_microvolt_per_K": {"300 K": [-175, -43, null, null], "600 K": [-257, -89, null, null], "900 K": [-307, -126, -18, null]}, "seebeck_coefficient_by_axis_microvolt_per_K": {"a": {"300 K": [-221, -75, null, null], "600 K": [-310, -135, null, null], "900 K": [-366, -182, -62, null]}, "b": {"300 K": [-222, -76, null, null], "600 K": [-312, -137, null, null], "900 K": [-368, -183, -62, null]}, "c": {"300 K": [-222, -76, null, null], "600 K": [-312, -137, null, null], "900 K": [-368, -184, -62, null]}}, "conductivity_over_relaxation_time_1e18_per_ohm_m_s": {"300 K": [0.23, 2.1, null, null], "600 K": [0.21, 2.0, null, null], "900 K": [0.2, 1.9, 14, null]}, "conductivity_over_relaxation_time_by_axis_1e18_per_ohm_m_s": {"a": {"300 K": [0.23, 2.0, null, null], "600 K": [0.21, 1.9, null, null], "900 K": [0.19, 1.8, 13, null]}, "b": {"300 K": [0.23, 2.1, null, null], "600 K": [0.22, 2.0, null, null], "900 K": [0.2, 1.9, 14, null]}, "c": {"300 K": [0.23, 2.1, null, null], "600 K": [0.21, 2.0, null, null], "900 K": [0.2, 1.9, 14, null]}}, "undoped_seebeck_coefficient_microvolt_per_K": {"600 K": -612, "900 K": -418}, "undoped_seebeck_coefficient_with_scattering_by_density_of_states_microvolt_per_K": {"600 K": -1005, "900 K": -671}, "undoped_seebeck_coefficient_by_axis_microvolt_per_K": {"a": {"600 K": -124, "900 K": -66}, "b": {"600 K": -1080, "900 K": -748}, "c": {"600 K": -902, "900 K": -628}}, "undoped_conductivity_over_relaxation_time_1e18_per_ohm_m_s": {"600 K": 3.3e-05, "900 K": 0.0028}, "undoped_conductivity_over_relaxation_time_by_axis_1e18_per_ohm_m_s": {"a": {"600 K": 4.3e-05, "900 K": 0.0037}, "b": {"600 K": 2.7e-05, "900 K": 0.0023}, "c": {"600 K": 2.9e-05, "900 K": 0.0025}}, "undoped_carriers_of_each_sign_per_cm3": {"600 K": 120000000000000.0, "900 K": 1.1e+16}, "fermi_level_above_the_conduction_band_bottom_eV": {"300 K": [0.01, 0.13, null, null], "600 K": [-0.05, 0.11, null, null], "900 K": [-0.13, 0.08, 0.49, null]}, "conductivity_mass_in_electron_masses": {"300 K": [0.12, 0.14, null, null], "600 K": [0.13, 0.14, null, null], "900 K": [0.14, 0.15, 0.21, null]}, "seebeck_mass_in_electron_masses": {"300 K": [0.12, 0.12, null, null], "600 K": [0.12, 0.12, null, null], "900 K": [0.12, 0.13, 0.15, null]}, "highest_power_factor_over_relaxation_time_1e10_W_per_m_K2_s": {"300 K": 1.3, "600 K": 3.7, "900 K": 6.6}, "doping_at_that_power_factor_per_cm3": {"300 K": 4e+18, "600 K": 1e+19, "900 K": 2e+19}, "seebeck_coefficient_at_that_power_factor_microvolt_per_K": {"300 K": -131, "600 K": -134, "900 K": -134}, "gap_of_these_bands_eV": 1.21}, "structure": {"cell": {"a": 4.215, "b": 21.477, "c": 5.929}, "sites": [["Cd", "2a", 0, 0, 0], ["Cd", "4d", 0, 0.3863, 0.0332], ["Zn", "4d", 0, 0.2042, 0.0311], ["Te", "2b", 0, 0.5, 0.804], ["Se", "4d", 0, 0.1101, 0.8001], ["Se", "4d", 0, 0.2904, 0.7558]], "relaxed_in": "r²SCAN+rVV10", "starting_structure": "a calculated one, made by putting other elements into a structure from the Materials Project or the Crystallography Open Database and relaxing it with the learned potential PET-OMat"}, "ground_state": {"method": "r²SCAN+rVV10", "program": "dft", "energy_above_hull_meV_per_atom": 29, "magnetic_order": "none"}, "notes_on_the_results": {"notes": ["The bands are r²SCAN's, corrected by a fit to HSE06's own levels at 36 k-points. Near the edges the fit misses a point that is left out of it by about 1 meV, on average.", "The bands have a gap of 1.21 eV, against a gap of 0.81 eV in r²SCAN with spin–orbit coupling.", "Within 0.3 eV of their bottom, the conduction bands have minima at Γ (one valley).", "The sums count the calculated bands' states within 1.2 eV of the band edges, with BoltzTraP2's limit on the Fermi function's argument (fd._FD_XMAX) set to 60. For the second set, our script finds the mean squared velocity at each energy in bins of 0.005 meV, on up to eight randomly shifted k-meshes.", "BoltzTraP2 interpolated the bands from 175 k-points that symmetry leaves distinct, and misses further points near the edges by about 2 meV. The crystal's lattice planes lie up to 10.7 Å apart, so each k-point near a band edge was put on a line of 16 across the zone, at right angles to those planes. As a check, the sums were repeated with lines of half as many, and with a Fourier series that is smoother from one line to the next, each time with other random shifts. That changes the given tables of Seebeck coefficients and conductivities by 3% or less, with a coefficient's size taken as at least 86 μV/K and at most 500.", "The undoped values hang on the gap, and the coefficient above all on the assumption that electrons and holes have the same relaxation time. At 600 and 900 K they hold only for a perfect crystal, since a real one's defects can outnumber so few carriers. At 300 K so few carriers cross the gap that they aren't given.", "A null Seebeck coefficient at one doping is where the Fermi level would lie over 0.5 eV beyond the gap, which wasn't calculated."]}, "run_times": {"this_property": ["r²SCAN single point, 2 runs (10 atoms): 22 s (40 k-points) and 48 s (200 k-points) on 4 vCPUs (Intel Xeon).", "r²SCAN single point with band energies (10 atoms, 80 k-points, bands at 108 k-points): 19 s on 16 vCPUs (Intel Xeon).", "r²SCAN single point with band energies (10 atoms, 80 k-points, bands at 16 k-points): 49 s on 4 vCPUs (Intel Xeon).", "r²SCAN+SOC single point with band energies, 6 runs (10 atoms, 80 k-points): from 15 s (bands at 4 k-points) to 93 s (bands at 65 k-points) on 16 vCPUs, summing to 4.6 min.", "Gaussian-process model of a hybrid's correction to the bands, 3 runs: 2 s each on 4 vCPUs (Intel Xeon), summing to 6 s.", "HSE06+SOC single point with band energies, 3 runs (10 atoms, 15 k-points, light settings): from 5.3 min (bands at 9 k-points) to 6.1 min (bands at 12 k-points) on 16 vCPUs (AMD EPYC), summing to 17 min.", "BoltzTraP2, band interpolation and Boltzmann transport, 3 runs (10 atoms, 12 bands): from 15 s to 17 s (both of those: 175 irreducible k-points) on 4 vCPUs (AMD EPYC), summing to 47 s.", "BoltzTraP2, band interpolation and search for valleys (10 atoms, 12 bands, 116 irreducible k-points): 4 s on 4 vCPUs (AMD EPYC).", "Together these used 6.1 vCPU-hours."]}}